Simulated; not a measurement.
{"formula": "Hf3TiRu2", "space_group": "P4/mmm", "property": "magnetic ground state among collinear orders", "method": {"name": "r²SCAN", "program": "dft", "known_error": "On metals with no moment on V to Ni or in an f shell in our tests, it told rightly whether a magnet has a net moment or is an antiferromagnet in 4 of 7, gave moments to 7 of 18 that have no magnetic order, and made weak magnets' moments several times too large. Its competing phases and elements may have used any of our builds. Put on one zero, their energies agreed within 0.13 meV per atom in nine of ten, but about one magnetic run in fifty ended in another state."}, "notes": ["The moments are spins alone, and a site's is that within a sphere whose radius is about 0.4 of its atom's shortest bond.", "The values with spin–orbit coupling rest on a further run, with no atom moved and the spins started along c. All the others leave it out.", "r²SCAN can give a metal moments that are too large, or that the real one lacks, and can choose the wrong order."], "caution": "Some of these results are doubtful; see the notes after them.", "structure": {"cell": {"a": 3.247, "c": 10.168}, "sites": [["Hf", "1a", 0, 0, 0], ["Hf", "2g", 0, 0, 0.3164], ["Ti", "1d", 0.5, 0.5, 0.5], ["Ru", "2h", 0.5, 0.5, 0.1584]], "relaxed_in": "r²SCAN", "starting_structure": "a calculated one from the Alexandria database"}, "values": {"magnetic_order": "antiferromagnetic", "kind_of_order_is_decided_in_this_method": true, "net_moment_μB_per_formula_unit": 0.0, "site_moments_μB": {"Ti": [1.16, -1.16]}, "with_spin_orbit": {"sizes_of_spin_moments_μB": {"Ti": 1.15}}, "without_it_on_the_same_k_points": {"sizes_of_spin_moments_μB": {"Ti": 1.16}}, "list_of_orders": [{"order": "the ground state's order (spins opposed in all of the Ti–Ti pairs at 3.23 Å and all at 10.24 Å)", "energy_meV_per_magnetic_atom": -97}, {"order": "spins opposed in all of the Ti–Ti pairs at 3.23 Å and none at 10.24 Å", "energy_meV_per_magnetic_atom": -91}, {"order": "spins opposed in all of the Ti–Ti pairs at 3.23 Å and half at 10.24 Å", "energy_meV_per_magnetic_atom": -87}, {"order": "spins opposed in half of the Ti–Ti pairs at 3.23 Å and all at 10.24 Å (0.8 μB on Ti)", "energy_meV_per_magnetic_atom": -25}, {"order": "parallel spins (0.3 μB on Ti)", "energy_meV_per_magnetic_atom": 0}]}, "ground_state": {"method": "r²SCAN", "program": "dft", "energy_above_hull_meV_per_atom": 31}, "notes_on_the_results": {"notes": ["By their coarse meshes of k-points, the list's energies can be several meV off.", "Spins are opposed in all of the Ti–Ti pairs at 3.25 Å and in none at 4.59 Å. The spins form alternating (111) layers, 2.2 Å apart.", "This is the lowest state found from nine collinear starts. The list's distances and energies, per Ti, are from rougher runs with fewer k-points, on the structure relaxed from parallel spins. With the two compared states relaxed and with the full k-points, this state lies 101 meV per Ti below parallel spins. The list leaves out further states, from −22 up."]}}